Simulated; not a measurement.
{"series": "The residual resistivity of CoSi2 (fluorite) with Pd on sites of Co", "what_changes": "their number", "about": "These values are gathered from the members' own records, and the series may have further members that aren't given here. A pair of members is compared in the methods that have both. The methods disagree on it if two put it in opposite orders, each by more than any stated margin, and it's otherwise too close to tell if one is within that margin. Signs are counted likewise. A percentage is null where the mean size is within the margin. Agreement between methods doesn't show that they're right.", "quantities": [{"quantity": "the residual resistivity, in µΩ·cm", "methods_and_checks": ["The Kubo–Greenwood formula on plane-wave DFT in VASP, with our own extrapolation from an added scattering rate η to none, in three random supercells of about 200 sites, with their atoms at rest after relaxations by a learned potential and then PBEsol. The cells' scatter leaves a value unsure by several per cent or more, in all the methods alike, so close members' order is unsure. We didn't calculate whether a crystal would hold so much disorder. We compared about 680 of our results with about 3 defects for each 100 sites, in PBEsol, with the dilute limit by another method and program, which they needn't match exactly. In hosts with ample carriers, about 530 defects with no spin gave a median of 0.99 times that limit, with four fifths between 0.78 and 1.22 times, and all between 0.3 and 2.5. Another 70 weak scatterers, whose limit is under 5 µΩ·cm, gave 0.8 to 2.3 times, and 34 that were run with spin 0.2 to 1.9. In semimetals and other hosts with few carriers, 46 gave 0.1 to 3.3 times. That leaves out the cases that we call unresolved and ten whose guests lay in another place, and no larger amount was compared. The functionals share these errors, so their spread is no bound on them. This method narrowly passed its lab check on crystals. r²SCAN (or PBEsol, for three with moments) was off by a factor of 1.32 on average, where our limit for passing is 1.35, against the measured residual resistivities of 21 crystals with 2 to 26% of vacancies or solutes. It gave 0.6 to 1.3 times the measured value, but 3.5 times for one nitride whose perfect crystal is unstable. It put in the right order all ten pairs that differ only in amount, and whose measured values differ by over 20%. None had interstitials or exchanged atoms, and none was of NiAl, TiN, Ru, Mo, Rh or Ir."], "members": [{"member": "2.9 for each 100 of all its sites, which is 9% of its Co sites", "note": "In r²SCAN, PBEsol and LDA a higher range of η moves the value by over 20%.", "r²SCAN": 7.6, "PBEsol": 6.6, "LDA": 6.3}, {"member": "12.1 for each 100 of all its sites, which is 36% of its Co sites", "note": "In r²SCAN, PBEsol and LDA a higher range of η moves the value by over 20%.", "r²SCAN": 13.4, "PBEsol": 14.6, "LDA": 14.1}], "agreement": {"margin": 2.0, "all methods": {"on_each_member's_sign": {"agree": 2, "disagree": 0}, "on_each_pair's_order": {"agree": 1, "disagree": 0}}, "PBEsol against r²SCAN": {"on_each_member's_sign": {"agree": 2, "disagree": 0}, "on_each_pair's_order": {"agree": 1, "disagree": 0}, "mean_difference": 0.1, "mean_absolute_difference_as_percent_of_the_mean_size": 10.5, "mean_absolute_difference_in_changes_between_members_as_percent_of_their_mean_size": 37.9}, "LDA against r²SCAN": {"on_each_member's_sign": {"agree": 2, "disagree": 0}, "on_each_pair's_order": {"agree": 1, "disagree": 0}, "mean_difference": -0.3, "mean_absolute_difference_as_percent_of_the_mean_size": 9.5, "mean_absolute_difference_in_changes_between_members_as_percent_of_their_mean_size": 34.5}}}]}